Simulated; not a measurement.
{"formula": "MgZnTe2", "space_group": "Cm", "property": "band gap under pressure", "method": {"name": "r²SCAN+rVV10, from cells of slightly less and more volume with the shape and atoms relaxed, at 0 K", "program": "dft", "known_error": "In our tests of r²SCAN on nine mostly stiff crystals without moments, the gap's dE/d ln V was on average 1.0 eV from the measured one and its dE/dP 7 meV per GPa, though a soft crystal's error per GPa can be many times that."}, "notes": ["The slopes leave out spin–orbit coupling, which can change them.", "The remaining notes are on the crystal's structure and ground state.", "The gap in r²SCAN+rVV10 is typically 20 to 30% too narrow, by our tests.", "With spin–orbit coupling a gap in r²SCAN+rVV10 is usually too narrow, so it needn't be nearer the real one than the gap without."], "caution": "The crystal's structure or ground state is in some doubt; see the notes after the results.", "values": {"gap_slope_with_pressure_meV_per_GPa": 78.5, "gap_slope_with_log_volume_eV": -3.47, "least_direct_gap_slope_with_log_volume_eV": -3.47, "hydrostatic_bulk_modulus_GPa": 44.3}, "structure": {"cell": {"a": 16.352, "b": 4.411, "c": 7.682, "beta": 117.47}, "sites": [["Mg", "2a", 0, 0, 0], ["Mg", "2a", 0.2435, 0, 0.9087], ["Zn", "2a", 0.4933, 0, 0.4899], ["Zn", "2a", 0.7493, 0, 0.4176], ["Te", "2a", 0.0528, 0, 0.7055], ["Te", "2a", 0.3096, 0, 0.3157], ["Te", "2a", 0.5658, 0, 0.2431], ["Te", "2a", 0.8096, 0, 0.8002]], "relaxed_in": "r²SCAN+rVV10", "starting_structure": "a calculated one from the Alexandria database"}, "ground_state": {"method": "r²SCAN+rVV10", "program": "dft", "energy_above_hull_meV_per_atom": 23, "band_gap_eV": 2.09, "band_gap_with_spin_orbit_eV": 1.84, "magnetic_order": "none"}, "notes_on_the_results": {"notes": ["With 2% less and more volume (steps of 0.02 in ln V), and the shape and atoms relaxed, the pressure changes by +0.92 and −0.85 GPa, which is a bulk modulus of 44.3 GPa. Each 1% of volume changes a by 0.33%, b by 0.35% and c by 0.33%, and the angles too.", "The r²SCAN+rVV10 gap changes by +69 meV when squeezed and by −70 meV when stretched, so dE/d ln V is −3.47 eV and dE/dP is 78.5 meV per GPa.", "The gap stays direct, so the least direct gap has nearly the same slope.", "The remaining notes are on the crystal's structure and ground state.", "Another structure of this formula, one from Alexandria in space group I-42d, lies 7 meV per atom below the crystal."]}, "run_times": {"this_property": ["r²SCAN+rVV10 relaxation in a fixed cell, 9 runs (8 atoms, 160 k-points): from 14 s to 28 s (both of those: 3 steps) on 16 vCPUs (AMD EPYC), summing to 2.7 min.", "r²SCAN+rVV10 single point with band energies, 3 runs (8 atoms, bands at 44 k-points): from 13 s to 19 s (both of those: 45 k-points) on 4 vCPUs (AMD EPYC), summing to 46 s.", "Together these used 46 vCPU-minutes."]}}